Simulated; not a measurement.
{"formula": "Mg6GeO8", "space_group": "Fm-3m", "property": "point defect", "of": {"defect": "Fe on Mg's site"}, "method": {"name": "r²SCAN supercell at one k-point, searched from several starting structures in PBEsol, corrected for its size, and set against HSE06's band edges", "program": "VASP 6.6.1, with our DFT code for the band edges and the permittivity, and pydefect 0.10.1 for the correction", "known_error": "Twenty-nine levels of Ti to Cu, nearly all in tetrahedral semiconductors, were 0.2 eV from measured ones on average, but both in gaps of over 3.5 eV were 0.8 too high; formation energies were 0.5 eV off for Schottky and Frenkel pairs, nearly all in halides, and a like calculation of neutral oxygen vacancies was 0.8 eV off."}, "notes": ["An electron that might trap itself beside it wasn't sought. Only the nearest neighbours are listed, so longer bonds may be left out.", "The remaining notes are on the crystal's structure and ground state.", "The gap in r²SCAN is typically 20 to 30% too narrow, by our tests."], "caution": "Some of these results are doubtful; see the notes after them.", "values": {"stable_charges": null, "transition_levels": null, "formation_energy_with_fermi_level_at_valence_band_top_eV": null, "formation_energy_with_fermi_level_in_mid_gap_eV": null}, "structure": {"cell": {"a": 8.386}, "sites": [["Mg", "24d", 0, 0.25, 0.25], ["Ge", "4a", 0, 0, 0], ["O", "8c", 0.25, 0.25, 0.25], ["O", "24e", 0.2274, 0, 0]], "relaxed_in": "r²SCAN", "starting_structure": "a calculated one from the Alexandria database"}, "ground_state": {"method": "r²SCAN", "program": "our DFT code", "energy_above_hull_meV_per_atom": 11, "magnetic_order": "none"}, "notes_on_the_results": {"notes": ["Charges from +4 to −2 were calculated, in a supercell of 90 atoms whose images lie 10.3 Å apart. There, at one mean-value k-point, away from Γ, VASP relaxed 33 defect structures with PBEsol, and then, with r²SCAN, the best at each charge that the defect held. A relaxation stops, often at its first step in the second functional, once it is predicted to gain under 4 meV more in the first or 8 meV in the second, and that gain is counted. One that runs out of steps may have up to 50 meV left. The size correction (after Kumagai and Oba) uses a static permittivity of 8.7.", "The band edges are HSE06's, by our DFT code, 6.2 eV apart. Aligned by the mean electrostatic potential, HSE06's valence-band top lies 0.83 eV below r²SCAN's, and its conduction-band bottom 0.21 eV above r²SCAN's, whose gap is 5.15 eV with the supercell's settings. Unless it is said below, a deep level stays put while those edges move, so its depth changes by that edge's shift.", "The defect's levels aren't settled, since at a charge of +4 a run didn't finish or didn't settle.", "The study goes on without counting those runs of the defect, so none of the numbers below is settled. That leaves no calculated state at a charge of +4, though one there may be stable. It may lie far lower, so any formation energy below may be far too high, and any charge beyond those that were calculated is a guess. As the Fermi level rises through the gap, the defect's charge goes from +3 to +2, then +1, then 0, then −1. (+3/+2) lies 0.37 eV above the valence-band top and 5.82 eV below the conduction-band bottom. (+2/+1) lies 0.90 eV above the valence-band top and 5.29 eV below the conduction-band bottom. (+1/0) lies 3.34 eV above the valence-band top and 2.84 eV below the conduction-band bottom. (0/−1) lies 6.12 eV above the valence-band top and 0.06 eV below the conduction-band bottom.", "At a charge of 0, with four unpaired electrons and 91% of the atoms' spin on one Fe, it has 6 O at 2.10 to 2.15 Å, where Mg had 6 O at 2.10 Å. At a charge of −1, with three unpaired electrons and 91% of the atoms' spin on one Fe, it has 6 O at 2.20 Å, where Mg had 6 O at 2.10 Å. At a charge of +1, with five unpaired electrons and 85% of the atoms' spin on one Fe, it has 6 O at 2.06 Å, where Mg had 6 O at 2.10 Å. At a charge of +2, with two unpaired electrons and 91% of the atoms' spin on one Fe, it has 6 O at 1.90 to 1.96 Å, where Mg had 6 O at 2.10 Å. At a charge of +3, with three unpaired electrons and 90% of the atoms' spin on one Fe, it has 6 O at 1.90 Å, where Mg had 6 O at 2.10 Å.", "Formation energy, not settled: 0.45 eV with the Fermi level in mid-gap (−3.90 eV at the valence-band top and 0.63 eV at the conduction-band bottom), under the conditions of growth that favour the defect most, with chemical potentials, counted from the elements at 0 K, of −0.02 eV for Fe and −3.09 eV for Mg, in equilibrium with solid Mg₂GeO₄ from the Materials Project, solid Fe₉Ge (structure by analogy) and solid MgFe₂O₄ from the Materials Project. Where the energy is below zero, the defect would form until it had moved the Fermi level. These energies put the crystal 11 meV per atom above its competing phases of other formulas, which is within the functional's error, so it is taken as level with them, which narrows the chemical potentials' range or fixes them.", "At a charge of 0 the defect can capture a hole from the valence-band top, which frees 3.34 eV. Its luminescence isn't settled, since its levels aren't, so these numbers are only for information. The atoms then move, by 1.0 amu^½ Å in mass-weighted distance, and give 0.97 eV to phonons, so the emission peaks at 2.37 eV. Of that relaxation, 0.43 eV is the correction for the cell's size, mostly for the ions' polarisation beyond it. The motion and its forces are only those within the cell. By the forces that set off that motion, the phonons' mean energy is 74 meV, and so the Huang–Rhys factor is 13. That makes the band 0.63 eV wide at half its height in the cold, and 0.67 eV at 300 K. The two states' parabolas cross 1.4 eV up, which is the classical barrier to capture without light. Any error in HSE06's gap passes into these energies.", "At a charge of −2 at least one starting structure didn't settle, or rearranged the whole cell, and is left out. Where Fe has a partly filled d or f shell, its levels are less sure, since r²SCAN misplaces such a shell."]}, "run_times": {"this_property": ["Our DFT code, r²SCAN single point (15 atoms, 4×4×4 k-mesh): 4 s on 4 vCPUs (AMD EPYC).", "Our DFT code, HSE06 single point with band energies (15 atoms, 4×4×4 k-mesh, bands at 1 k-point): 19 s on 16 vCPUs (AMD EPYC).", "Our DFT code, r²SCAN single point with band energies (15 atoms, 5×5×5 k-mesh, bands at 4 k-points): 4 s on 4 vCPUs (AMD EPYC).", "Our DFT code, r²SCAN DFPT Γ-point phonons, permittivity and Born charges with their ground state (15 atoms, 4×4×4 k-mesh, further k-points of its own for the field's response): 16 s on 16 vCPUs (AMD EPYC).", "pydefect, finite-size charge corrections, 37 runs: 2 to 3 s each on 4 vCPUs (AMD EPYC), summing to 98 s.", "Its runs, timed or not, include those on the perfect crystal, and any on an element, but not those behind its hull of competing phases."]}}